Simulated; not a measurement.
{"material": "amorphous SiO₂/largely crystalline HfO₂ with an oxide layer of 50% Gd and 50% Tm", "family": "dipole layers between amorphous silica and largely crystalline hafnia", "design": {"dopant": "Tm", "codopant": "Gd", "share": 50}, "added_cations_1e14_per_cm2": {"Gd": 3.63, "Tm": 3.63}, "method": "Learned potentials made this structure. NEP89 quenched the two films, and PET-MAD relaxed them, and then, with every mass set to 25 u, melted the middle of the stack at 5000 K, held it at 3200 K for 4.5 ps, cooled it to 1400 K in 9 ps and then to 100 K, and relaxed it. r²SCAN in VASP at 420 eV (PAW, Γ point, dipole correction) then relaxed it for up to 12 steps, towards 0.12 eV/Å. Atoms tagged 0 stayed where the potentials put them, and those tagged 2 moved as one body. A threshold shift is the vacuum step of a blank, which is the same stack with a layer of HfO₂, less this stack's. The learned potential is poor for open 4f shells, so it melted Y in place of Gd, and only the DFT relaxation tells the two apart. There Gd is trivalent, with its 4f electrons held in the core, so their levels are left out of the gap. The learned potential is poor for open 4f shells, so it melted Lu in place of Tm, and only the DFT relaxation tells the two apart. There Tm is trivalent, with its 4f electrons held in the core, so their levels are left out of the gap. Our DFT code has no PAW file of Eu, Gd or Yb with 4f in the core, so VASP calculated these cells. The undoped ones are our DFT code's.", "check_against_measurements": "This method missed its check: for six elements, differences between mean shifts were 0.32 V off, where 0.25 was allowed and predicting no change gives 0.44. That supports a large change's direction, and not its size. The other quantities are unchecked. Measured with Gd alone, in other stacks: about −0.35 V from a cap of unknown dose, though +0.11 V without the gate's silicon overlayer (Caraveo-Frescas et al., Applied Physics Letters, 2012). No measured shift was compared for Tm.", "limits": "There is no silicon channel, gate metal or fixed charge, and the layer was put at the interface by hand. The potentials have no explicit long-range electrostatics. PET-MAD's energies favour large dipoles more than r²SCAN's do, so it probably exaggerates differences between layers. The slab's free faces can set its gap. The melt's height is fixed by an assumed volume for each oxide, which the added thickness mostly repeats.", "note": "This is one small glass. Its step scatters from glass to glass by 0.6 to 1.2 V, depending on the layer, so only the mean of many is a prediction. A state's shares are of its weight inside VASP's PAW spheres, and another division would give other shares.", "caution": "Some of these results are doubtful; see the notes after them.", "zero_of_the_shifts": "The blank only adds HfO₂ to HfO₂, which should shift nothing, yet its vacuum step lies 0.26 ± 0.05 V from that of the stack with no layer, for an unknown cause. So the zero of these shifts is unsure by about that much, and those from the blank were mostly more negative than the measured ones.", "threshold_shift_of_all_cells_V": {"mean": -0.281, "standard_error": 0.082, "cells": 128, "mean_from_the_stack_with_no_layer": -0.016}, "r2SCAN": {"vacuum_step_hafnia_less_silica_eV": -0.364, "slab_gap_eV": 4.137, "highest_filled_state_shares": {"Si": 0.0, "O": 0.93, "Hf": 0.07, "Gd": 0.0, "Tm": 0.0}, "lowest_empty_state_shares": {"Si": 0.04, "O": 0.19, "Hf": 0.45, "Gd": 0.2, "Tm": 0.11}, "threshold_shift_V": -0.877, "largest_force_left_eV_per_angstrom": 0.202, "dopants": {"Gd": {"effective_coordination_number": 4.91, "oxygen_bond_angstrom": 2.279, "share_of_its_oxygens_on_Si": 0.5, "share_of_its_oxygens_on_Hf": 0.56}, "Tm": {"effective_coordination_number": 6.18, "oxygen_bond_angstrom": 2.263, "share_of_its_oxygens_on_Si": 0.26, "share_of_its_oxygens_on_Hf": 0.74}}, "Si_O_Si_bridges": 43, "oxygens_on_one_Si": 10, "O_O_bonds": 0}, "structure_from_the_learned_potentials": {"cell_angstrom": [10.5, 10.5, 29.0], "elements": "Si Si O O O O Si Si O Si Si Si O O Si O O O O O Si Si Si O Si Si O O Si Si O Si O O O O O Si Si O O O O O O O O O O O Si O Si O O O Si O O O Si O O O O O O O O Si Si O O O O O Hf Hf Hf O O O Hf O O O O O Hf O Hf O Hf O O O O Hf O O Hf O Hf Hf Hf O O Hf Hf O Hf O O O O O Hf O O O O O Hf Hf Hf O Hf O Hf O O O O O O Hf O O O O O Hf O Hf Gd O O O Tm O O Tm O O O Tm Tm O O O Gd O Gd Gd", "tags": "11101110100010000010101010011111000100001110011001001010010111100110010111211111121212222121212112221222111211222212111221212112221111222222112111111111111111111111", "positions_angstrom": [[1.227, 0.641, 11.879], [8.083, 1.06, 9.298], [2.028, 5.876, 9.726], [2.651, 1.291, 7.278], [3.803, 7.826, 13.64], [8.116, 9.095, 12.46], [5.086, 1.323, 13.229], [8.625, 1.405, 6.168], [5.684, 8.214, 11.866], [2.862, 2.906, 7.208], [1.826, 6.92, 8.561], [10.411, 3.842, 6.119], [4.499, 4.632, 13.425], [6.499, 3.457, 7.442], [7.624, 4.631, 7.486], [4.256, 3.054, 6.287], [7.015, 5.874, 6.662], [8.949, 10.359, 5.746], [0.168, 9.878, 12.041], [7.37, 8.236, 5.62], [9.123, 10.327, 12.124], [3.783, 0.12, 7.315], [2.518, 4.356, 9.913], [3.461, 9.398, 6.284], [7.236, 7.909, 11.739], [7.291, 8.768, 8.826], [8.755, 1.414, 7.811], [9.266, 6.028, 14.368], [7.68, 6.116, 14.034], [7.672, 3.954, 10.364], [7.041, 7.351, 14.84], [4.86, 3.96, 11.992], [2.096, 7.242, 5.415], [6.136, 8.044, 7.936], [7.091, 1.838, 5.682], [0.929, 4.545, 12.662], [9.135, 4.276, 7.031], [0.604, 6.722, 5.902], [6.324, 7.329, 6.473], [3.176, 3.6, 8.667], [4.609, 1.913, 14.681], [0.248, 2.002, 11.943], [7.447, 2.447, 9.823], [7.843, 4.937, 9.049], [9.776, 2.42, 5.536], [7.612, 7.946, 10.17], [1.599, 8.42, 9.218], [1.421, 3.504, 6.702], [3.222, 7.095, 7.738], [7.591, 6.493, 12.417], [3.409, 7.758, 6.26], [8.639, 8.682, 7.867], [4.283, 8.8, 12.431], [4.869, 7.239, 5.751], [3.266, 8.758, 11.172], [10.0, 7.893, 5.637], [8.78, 8.806, 6.219], [1.94, 0.375, 10.444], [7.026, 10.352, 9.074], [4.667, 2.354, 12.05], [0.253, 3.596, 11.574], [6.724, 1.384, 13.302], [1.11, 3.604, 10.205], [5.224, 0.85, 7.091], [3.758, 9.966, 8.776], [9.054, 3.894, 11.376], [6.391, 4.237, 11.36], [0.204, 5.249, 5.282], [0.657, 6.54, 7.52], [2.639, 9.502, 9.877], [5.748, 2.313, 6.57], [8.839, 0.537, 10.674], [2.648, 4.246, 15.678], [6.306, 2.512, 19.819], [7.927, 2.493, 23.713], [5.757, 10.034, 15.265], [7.279, 2.5, 17.92], [4.972, 4.189, 19.532], [7.507, 5.988, 18.367], [1.09, 5.929, 20.071], [8.369, 9.614, 16.379], [2.677, 5.998, 23.707], [0.078, 7.662, 19.603], [10.368, 2.496, 23.656], [6.273, 9.772, 20.028], [7.929, 5.992, 23.708], [2.67, 9.497, 23.71], [10.322, 7.749, 21.699], [9.073, 7.745, 23.286], [1.078, 6.313, 15.557], [6.486, 9.493, 22.186], [8.775, 3.853, 18.243], [9.074, 0.742, 23.288], [8.441, 1.064, 18.75], [7.6, 4.24, 21.896], [6.291, 5.711, 20.014], [6.696, 7.739, 17.844], [3.82, 0.744, 23.286], [5.072, 0.743, 21.701], [7.602, 0.741, 21.9], [7.529, 0.278, 15.04], [5.073, 7.742, 21.699], [3.82, 7.746, 23.283], [3.823, 4.245, 23.287], [10.192, 0.578, 19.583], [9.09, 6.147, 19.668], [9.979, 2.927, 14.94], [1.237, 5.998, 22.18], [7.389, 9.53, 18.358], [9.186, 9.106, 19.153], [6.487, 5.992, 22.185], [7.601, 7.744, 21.898], [5.072, 4.244, 21.703], [10.324, 0.744, 21.7], [9.074, 6.369, 17.058], [10.369, 5.997, 23.653], [2.397, 5.849, 17.139], [0.664, 2.521, 19.954], [2.449, 1.151, 16.264], [2.35, 7.749, 21.891], [2.352, 0.748, 21.894], [1.033, 9.49, 20.025], [6.486, 2.49, 22.186], [4.408, 0.692, 16.384], [1.234, 9.498, 22.18], [3.387, 0.304, 18.507], [4.92, 0.869, 19.626], [10.365, 9.498, 23.655], [1.237, 2.497, 22.182], [2.675, 2.497, 23.711], [7.48, 2.045, 15.915], [6.054, 0.572, 17.8], [3.419, 4.865, 18.547], [6.269, 4.421, 17.708], [5.111, 9.493, 23.653], [9.074, 4.242, 23.283], [5.117, 2.493, 23.659], [5.119, 5.997, 23.659], [7.922, 9.494, 23.718], [2.351, 4.246, 21.896], [0.921, 4.378, 17.79], [10.309, 4.404, 19.55], [10.323, 4.243, 21.697], [1.895, 9.667, 17.402], [0.797, 1.088, 14.903], [2.065, 0.757, 13.214], [4.113, 6.195, 16.113], [7.076, 4.636, 14.413], [4.819, 4.03, 15.669], [3.63, 9.22, 16.499], [4.544, 2.562, 17.307], [2.388, 2.488, 18.193], [0.75, 0.813, 17.978], [3.723, 2.538, 19.915], [9.075, 0.623, 13.598], [5.062, 7.952, 15.468], [10.092, 4.726, 16.059], [4.593, 10.339, 12.836], [1.39, 7.69, 17.945], [3.672, 4.495, 11.024], [2.462, 5.59, 13.895], [0.683, 9.536, 15.795], [9.71, 7.862, 15.682], [8.294, 2.997, 13.637]]}, "structure_after_r2SCAN": {"cell_angstrom": [10.5, 10.5, 29.0], "elements": "Si Si O O O O Si Si O Si Si Si O O Si O O O O O Si Si Si O Si Si O O Si Si O Si O O O O O Si Si O O O O O O O O O O O Si O Si O O O Si O O O Si O O O O O O O O Si Si O O O O O Hf Hf Hf O O O Hf O O O O O Hf O Hf O Hf O O O O Hf O O Hf O Hf Hf Hf O O Hf Hf O Hf O O O O O Hf O O O O O Hf Hf Hf O Hf O Hf O O O O O O Hf O O O O O Hf O Hf Gd O O O Tm O O Tm O O O Tm Tm O O O Gd O Gd Gd", "tags": "11101110100010000010101010011111000100001110011001001010010111100110010111211111121212222121212112221222111211222212111221212112221111222222112111111111111111111111", "positions_angstrom": [[1.262, 0.634, 11.871], [8.1, 1.039, 9.289], [2.021, 5.874, 9.719], [2.651, 1.291, 7.278], [3.843, 7.736, 13.565], [8.213, 9.014, 12.438], [5.148, 1.223, 13.02], [8.625, 1.405, 6.168], [5.763, 8.172, 11.879], [2.862, 2.906, 7.208], [1.826, 6.92, 8.561], [10.411, 3.842, 6.119], [4.588, 4.54, 13.336], [6.499, 3.457, 7.442], [7.624, 4.631, 7.486], [4.256, 3.054, 6.287], [7.015, 5.874, 6.662], [8.949, 10.359, 5.746], [0.255, 9.808, 11.957], [7.37, 8.236, 5.62], [9.21, 10.248, 12.031], [3.783, 0.12, 7.315], [2.466, 4.342, 9.893], [3.461, 9.398, 6.284], [7.301, 7.843, 11.709], [7.291, 8.768, 8.826], [8.755, 1.414, 7.811], [9.308, 5.845, 14.286], [7.741, 5.992, 13.904], [7.67, 3.937, 10.333], [7.151, 7.256, 14.688], [4.86, 3.893, 11.888], [2.096, 7.242, 5.415], [6.136, 8.044, 7.936], [7.091, 1.838, 5.682], [0.929, 4.509, 12.536], [9.135, 4.276, 7.031], [0.604, 6.722, 5.902], [6.324, 7.329, 6.473], [3.176, 3.6, 8.667], [4.764, 1.83, 14.489], [0.25, 1.966, 11.812], [7.466, 2.416, 9.823], [7.843, 4.937, 9.049], [9.776, 2.42, 5.536], [7.647, 7.931, 10.139], [1.585, 8.428, 9.188], [1.421, 3.504, 6.702], [3.222, 7.095, 7.738], [7.691, 6.395, 12.294], [3.409, 7.758, 6.26], [8.639, 8.682, 7.867], [4.31, 8.71, 12.362], [4.869, 7.239, 5.751], [3.326, 8.605, 11.074], [10.0, 7.893, 5.637], [8.78, 8.806, 6.219], [2.035, 0.346, 10.473], [7.026, 10.352, 9.074], [4.707, 2.285, 11.873], [0.236, 3.56, 11.471], [6.789, 1.196, 13.02], [1.038, 3.595, 10.066], [5.224, 0.85, 7.091], [3.758, 9.966, 8.776], [9.051, 3.869, 11.308], [6.348, 4.239, 11.243], [0.204, 5.249, 5.282], [0.657, 6.54, 7.52], [2.661, 9.463, 9.872], [5.748, 2.313, 6.57], [8.913, 0.449, 10.589], [2.764, 4.128, 15.509], [6.488, 2.403, 19.505], [8.073, 2.364, 23.349], [5.788, 9.889, 14.966], [7.34, 2.385, 17.565], [5.122, 4.034, 19.212], [7.628, 5.88, 18.126], [1.152, 5.789, 19.721], [8.476, 9.524, 16.099], [2.824, 5.869, 23.342], [0.08, 7.469, 19.203], [10.515, 2.367, 23.292], [6.415, 9.646, 19.698], [8.075, 5.863, 23.344], [2.817, 9.368, 23.346], [10.469, 7.62, 21.335], [9.22, 7.616, 22.921], [1.178, 6.192, 15.387], [6.633, 9.364, 21.821], [8.864, 3.842, 17.828], [9.221, 0.613, 22.924], [8.574, 1.013, 18.38], [7.746, 4.111, 21.532], [6.4, 5.611, 19.679], [6.782, 7.617, 17.509], [3.967, 0.616, 22.922], [5.219, 0.614, 21.337], [7.748, 0.612, 21.536], [7.566, 0.096, 14.743], [5.22, 7.614, 21.335], [3.967, 7.617, 22.919], [3.97, 4.116, 22.923], [10.284, 0.459, 19.238], [9.122, 5.938, 19.529], [10.023, 2.856, 14.876], [1.384, 5.869, 21.816], [7.515, 9.397, 18.045], [9.263, 9.032, 18.919], [6.633, 5.863, 21.82], [7.747, 7.616, 21.534], [5.219, 4.115, 21.338], [10.471, 0.616, 21.336], [9.436, 6.55, 17.13], [10.516, 5.868, 23.289], [2.492, 5.719, 16.956], [0.786, 2.388, 19.625], [2.666, 1.187, 16.106], [2.497, 7.62, 21.527], [2.498, 0.619, 21.53], [1.15, 9.348, 19.582], [6.632, 2.362, 21.822], [4.531, 0.58, 16.152], [1.381, 9.369, 21.816], [3.5, 0.223, 18.317], [5.09, 0.772, 19.306], [10.511, 9.369, 23.291], [1.384, 2.368, 21.818], [2.822, 2.368, 23.347], [7.549, 1.878, 15.595], [6.207, 0.402, 17.49], [3.534, 4.648, 18.281], [6.413, 4.365, 17.391], [5.258, 9.364, 23.289], [9.22, 4.113, 22.919], [5.264, 2.364, 23.295], [5.266, 5.868, 23.295], [8.069, 9.365, 23.354], [2.498, 4.118, 21.532], [1.04, 4.237, 17.569], [10.375, 4.27, 19.264], [10.47, 4.114, 21.333], [2.064, 9.503, 17.368], [0.823, 1.003, 15.022], [2.035, 0.789, 13.232], [4.199, 6.081, 15.973], [7.089, 4.539, 14.287], [4.932, 3.952, 15.493], [3.778, 9.139, 16.387], [4.894, 2.417, 17.171], [2.512, 2.432, 17.987], [0.832, 0.703, 17.628], [3.904, 2.42, 19.664], [9.173, 0.566, 13.477], [5.199, 7.828, 15.434], [10.145, 4.643, 15.953], [4.515, 10.291, 12.648], [1.612, 7.521, 17.754], [3.585, 4.455, 11.043], [2.545, 5.53, 13.722], [0.909, 9.361, 15.714], [9.882, 7.808, 15.434], [8.371, 2.874, 13.533]]}, "notes_on_the_results": {"known_limit": "Where our DFT code holds a lanthanide's 4f shell in the core, it uses pslibrary's PAW files with an added f projector. That projector was set by agreement with VASP, so a repeat in VASP isn't wholly independent. "}, "run_times": ["melt and quench of 2 cells with the learned potential PET-MAD, 64 runs (164 atoms): 3,252 to 5,712 s each on 4 vCPUs (AMD EPYC, Intel Xeon).", "r²SCAN relaxation in VASP, 128 runs (164 atoms): 1,380 to 11,804 s each on 16 vCPUs (AMD EPYC, Intel Xeon).", "HSE06 single point in VASP, 4 runs (164 atoms): 1,364 to 2,276 s each on 16 vCPUs (AMD EPYC)."]}